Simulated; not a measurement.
{"formula": "GeSiS3", "space_group": "P2_1/c", "property": "band gap", "method": {"name": "HSE06, without phonons or spin–orbit coupling, but for the values that name the coupling", "program": "dft", "known_error": "In our tests on 150 semiconductors to which it gave 1 to 4 eV, HSE06 missed the measured gap by 0.3 eV on average, and was up to about 1 eV too narrow in ionic ones."}, "notes": ["Coordinates of k are in the reciprocal axes of the conventional cell."], "structure": {"cell": {"a": 7.05, "b": 10.49, "c": 6.562, "beta": 107.14}, "sites": [["Ge", "4e", 0.1245, 0.0429, 0.2774], ["Si", "4e", 0.3083, 0.7245, 0.4861], ["S", "4e", 0.0492, 0.664, 0.9], ["S", "4e", 0.2169, 0.5295, 0.4398], ["S", "4e", 0.5084, 0.7355, 0.8039]], "relaxed_in": "r²SCAN+rVV10", "starting_structure": "a calculated one from the Alexandria database"}, "values": {"band_gap_eV": 2.9, "gap_type": "direct", "valence_top_at": "zone-boundary point k = (0.5, 0, 0)", "conduction_bottom_at": "zone-boundary point k = (0.5, 0, 0)", "least_direct_gap_eV": 2.9, "band_gap_with_spin_orbit_eV": 2.9}, "ground_state": {"method": "r²SCAN+rVV10", "program": "dft", "energy_above_hull_meV_per_atom": 26, "band_gap_eV": 2.33, "magnetic_order": "none"}, "notes_on_the_results": {"notes": ["The valence bands are as high at a point near k = (0.32, 0.04, −0.06), to within 0.01 eV.", "Spin–orbit coupling doesn't change the gap in r²SCAN on this structure, and so is taken not to change HSE06's."]}, "run_times": {"this_property": ["HSE06 single point with band energies (20 atoms, 24 k-points, bands at 2 k-points): 2.6 min on 16 vCPUs (Intel Xeon).", "r²SCAN single point (20 atoms, 24 k-points): 13 s on 4 vCPUs (AMD EPYC).", "r²SCAN single point (20 atoms, 90 k-points): 5 s on 16 vCPUs (AMD EPYC).", "r²SCAN single point with band energies, 3 runs (20 atoms, 24 k-points): from 5 s (bands at 25 k-points) to 9 s (bands at 78 k-points) on 16 vCPUs, summing to 22 s.", "r²SCAN+SOC single point with band energies (20 atoms, 24 k-points, with a search for the band edges): 11 min on 16 vCPUs (AMD EPYC).", "Together these used 3.8 vCPU-hours.", "Of these, the runs added for a study of the band edges with spin–orbit coupling used 3.1 vCPU-hours."]}}